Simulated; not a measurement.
{"formula": "Tl3SbS3", "space_group": "R3m", "property": "point defect", "of": {"defect": "S vacancy"}, "method": {"name": "DD-RSH-CAM supercell at one k-point, with the atoms held where r²SCAN+rVV10 left them after a search in PBEsol, and corrected for its size", "program": "VASP 6.6.1, with our DFT code for the band gap and the permittivities, and pydefect 0.10.1 for the correction", "known_error": "Seven anion vacancies' levels were 0.2 eV from measured ones on average."}, "notes": ["Charges from +4 to 0 were calculated, in a supercell of 56 atoms whose images lie 12.1 Å apart. There, at one mean-value k-point, away from Γ, VASP relaxed eight defect structures with PBEsol, and then, with r²SCAN+rVV10, the best at each charge that the defect held. A relaxation stops, often at its first step in the second functional, once it is predicted to gain under 4 meV more in the first or 8 meV in the second, and that gain is counted. One that runs out of steps may have up to 50 meV left. The size correction (after Kumagai and Oba) uses a static permittivity of 18 to 24 by axis.", "The remaining notes are on the crystal's structure and ground state.", "The gap in r²SCAN+rVV10 is typically 20 to 30% too narrow, by our tests.", "With spin–orbit coupling a gap in r²SCAN+rVV10 is usually too narrow, so it needn't be nearer the real one than the gap without."], "caution": "Some of these results are doubtful; see the notes after them.", "structure": {"cell": {"a": 9.525, "c": 7.39}, "sites": [["Tl", "9b", 0.128, 0.872, 0], ["Sb", "3a", 0, 0, 0.5694], ["S", "9b", 0.13, 0.87, 0.411]], "relaxed_in": "r²SCAN+rVV10", "starting_structure": "a calculated one from the Materials Project"}, "values": {"host_band_gap_eV": 1.99, "stable_charges": [2, 1, 0], "further_charges_may_be_stable": true, "transition_levels": [{"charges": "+2/+1", "above_valence_band_eV": 0.87, "below_conduction_band_eV": 1.11}, {"charges": "+1/0", "above_valence_band_eV": 1.05, "below_conduction_band_eV": 0.94}]}, "ground_state": {"method": "r²SCAN+rVV10", "program": "our DFT code", "energy_above_hull_meV_per_atom": 0, "magnetic_order": "none"}, "notes_on_the_results": {"notes": ["VASP then ran DD-RSH-CAM on three of the defect's structures and on the perfect cell, with the atoms held. Those are the states that were stable in r²SCAN or might become so, and the hybrid hasn't tested any other charge. The valence-band top is the perfect cell's highest level, moved by r²SCAN's step from its k-point to the true top, and the gap of 2.0 eV is DD-RSH-CAM's by our DFT code. These values leave out spin–orbit coupling, which narrows the ground state's gap by 0.32 eV. DD-RSH-CAM's share of exact exchange falls from 100% at short range to 11% at long range, which is the inverse of the crystal's electronic permittivity, and is half way between at 0.4 Å.", "As the Fermi level rises through the gap, the defect's charge goes from +2 to +1, then 0. (+2/+1) lies 0.87 eV above the valence-band top and 1.11 eV below the conduction-band bottom. (+1/0) lies 1.05 eV above the valence-band top and 0.94 eV below the conduction-band bottom. No negative state was found to be stable in the gap.", "Counting from the valence-band top, the study from r²SCAN+rVV10's energies, in HSE06's gap of 1.9 eV, has (+2/+1) at 0.73 eV; (+1/0) at 1.01 eV. That puts (+2/+1) 1.20 eV and (+1/0) 0.92 eV below HSE06's conduction-band bottom.", "At a charge of +2, its nearest Sb (at first 2.44 Å away) moves about 0.85 Å outwards, and one S and one Sb have formed a bond of 2.62 Å. At a charge of +1, with one unpaired electron and 58% of the atoms' spin on one Sb, its nearest Sb (at first 2.44 Å away) moves about 0.25 Å inwards. At a charge of 0, its nearest Sb (at first 2.44 Å away) moves about 0.3 Å inwards.", "No run was made at a negative charge, since the search stops where PBEsol shows no level of the defect's own for more electrons, so such a state isn't ruled out.", "The charge +1 is stable by only 0.09 eV, which is within this method's error, so it may not be stable at all."]}, "run_times": {"this_property": ["Our DFT code, r²SCAN DFPT permittivity and Born charges with their ground state (7 atoms, 100 k-points, further k-points of its own for the field's response): 13 s on 16 vCPUs (AMD EPYC).", "Our DFT code, RPA@r²SCAN dielectric matrix at one q-point with its ground state (7 atoms, 4 k-points, 807 empty bands, 150 eV screening cutoff): 27 s on 16 vCPUs (Intel Xeon).", "Our DFT code, DD-RSH-CAM single point (7 atoms, 54 k-points): 38 s on 16 vCPUs (Intel Xeon).", "Our DFT code, DD-RSH-CAM's screened stand-in single point with band energies (7 atoms, 54 k-points, bands at 2 k-points): 63 s on 16 vCPUs (Intel Xeon).", "Our DFT code, r²SCAN single point, 2 runs (7 atoms): 7 s (54 k-points) and 9 s (6×6×6 k-mesh) on 4 vCPUs (AMD EPYC).", "Our DFT code, r²SCAN single point with band energies, 3 runs (7 atoms, 54 k-points): from 7 s (bands at 12 k-points) to 13 s (bands at 62 k-points) on 4 vCPUs (AMD EPYC), summing to 32 s.", "Our DFT code, HSE06 single point with band energies (7 atoms, 54 k-points, bands at 2 k-points): 30 s on 16 vCPUs (AMD EPYC).", "Our DFT code, r²SCAN single point with band energies (7 atoms, 100 k-points, bands at 4 k-points): 7 s on 4 vCPUs (AMD EPYC).", "Our DFT code, r²SCAN DFPT Γ-point phonons, permittivity and Born charges with their ground state (7 atoms, 100 k-points, further k-points of its own for the field's response): 26 s on 16 vCPUs (AMD EPYC).", "pydefect, finite-size charge corrections, 11 runs: 2 s each on 4 vCPUs, summing to 22 s.", "Its runs, timed or not, include those on the perfect crystal, and the semilocal search for the defect's structures."]}}